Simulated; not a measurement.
{"formula": "Sc2GeO5", "space_group": "C2/c", "property": "Raman spectrum", "method": {"name": "harmonic modes at Γ, from force constants, Born charges and Raman tensors by perturbation theory in r²SCAN, with Placzek's formula for a powder's areas at 532 nm and 300 K, off resonance", "program": "The DFT code, with our own scripts for the modes, their symmetries and their areas", "known_error": "In our tests on 40 insulators, half of 110 measured Raman lines were met within 1.4%, and nine in ten within 7%; the line of largest area was the one that is measured strongest in 8 of 10 crystals (whose spectra we took from memory), and no efficiency was set against a measured one."}, "notes": ["Strongest means of largest area. Widths aren't calculated, and a narrow line may stand taller.", "Only a few kinds of bond are examined in naming a mode's motion, so it may also stretch others.", "The remaining notes are on the crystal's structure and ground state.", "The gap in r²SCAN is typically 20 to 30% too narrow, by our tests."], "caution": "Some of these results are doubtful; see the notes after them.", "values": {"lines_allowed_by_symmetry": 72, "strongest_line_cm-1": 836, "strongest_line_percent_of_area": 9, "strongest_line_efficiency_1e-9_per_cm_per_sr": 37, "total_efficiency_1e-9_per_cm_per_sr": 410, "lines": [{"frequency_cm-1": 117, "symmetry": "Bg", "area_percent_of_strongest": "<1", "kinetic_energy_and_motion": "Ge 39%, O 32%, Sc 29%; shifts GeO₄ groups"}, {"frequency_cm-1": 125, "symmetry": "Ag", "area_percent_of_strongest": 4, "kinetic_energy_and_motion": "Ge 55%, O 31%; shifts GeO₄ groups"}, {"frequency_cm-1": 133, "symmetry": "Bg", "area_percent_of_strongest": 13, "kinetic_energy_and_motion": "O 48%, Ge 43%; shifts GeO₄ groups"}, {"frequency_cm-1": 136, "symmetry": "Ag", "area_percent_of_strongest": 15, "kinetic_energy_and_motion": "Ge 45%, O 40%; shifts GeO₄ groups"}, {"frequency_cm-1": 140, "symmetry": "Bg", "area_percent_of_strongest": "<1", "kinetic_energy_and_motion": "Ge 36%, Sc 34%, O 29%"}, {"frequency_cm-1": 158, "symmetry": "Ag", "area_percent_of_strongest": 7, "kinetic_energy_and_motion": "Ge 35%, Sc 35%, O 30%"}, {"frequency_cm-1": 162, "symmetry": "Bg", "area_percent_of_strongest": 6, "kinetic_energy_and_motion": "Ge 48%, Sc 29%, O 23%; shifts GeO₄ groups"}, {"frequency_cm-1": 168, "symmetry": "Ag", "area_percent_of_strongest": 8, "kinetic_energy_and_motion": "O 44%, Ge 38%, Sc 18%; shifts GeO₄ groups"}, {"frequency_cm-1": 172, "symmetry": "Bg", "area_percent_of_strongest": "<1", "kinetic_energy_and_motion": "Sc 60%, O 22%, Ge 18%"}, {"frequency_cm-1": 181, "symmetry": "Bg", "area_percent_of_strongest": 3, "kinetic_energy_and_motion": "Sc 42%, O 42%, Ge 16%"}, {"frequency_cm-1": 181, "symmetry": "Ag", "area_percent_of_strongest": 6, "kinetic_energy_and_motion": "O 64%, Sc 25%"}, {"frequency_cm-1": 191, "symmetry": "Bg", "area_percent_of_strongest": 6, "kinetic_energy_and_motion": "O 67%, Sc 20%"}, {"frequency_cm-1": 195, "symmetry": "Ag", "area_percent_of_strongest": 7, "kinetic_energy_and_motion": "Sc 62%, O 29%"}, {"frequency_cm-1": 208, "symmetry": "Bg", "area_percent_of_strongest": 4, "kinetic_energy_and_motion": "Sc 47%, O 37%, Ge 16%"}, {"frequency_cm-1": 210, "symmetry": "Ag", "area_percent_of_strongest": 2, "kinetic_energy_and_motion": "Sc 64%, O 30%"}, {"frequency_cm-1": 213, "symmetry": "Ag", "area_percent_of_strongest": 2, "kinetic_energy_and_motion": "O 41%, Sc 39%, Ge 19%"}, {"frequency_cm-1": 224, "symmetry": "Ag", "area_percent_of_strongest": 3, "kinetic_energy_and_motion": "Sc 57%, O 38%"}, {"frequency_cm-1": 228, "symmetry": "Bg", "area_percent_of_strongest": 9, "kinetic_energy_and_motion": "Sc 47%, O 31%, Ge 22%"}, {"frequency_cm-1": 240, "symmetry": "Bg", "area_percent_of_strongest": 48, "kinetic_energy_and_motion": "Sc 47%, O 30%, Ge 23%"}, {"frequency_cm-1": 246, "symmetry": "Ag", "area_percent_of_strongest": 10, "kinetic_energy_and_motion": "Sc 47%, O 45%"}, {"frequency_cm-1": 252, "symmetry": "Ag", "area_percent_of_strongest": 9, "kinetic_energy_and_motion": "Sc 53%, O 33%"}, {"frequency_cm-1": 253, "symmetry": "Bg", "area_percent_of_strongest": 2, "kinetic_energy_and_motion": "O 53%, Sc 25%, Ge 22%"}, {"frequency_cm-1": 256, "symmetry": "Bg", "area_percent_of_strongest": 7, "kinetic_energy_and_motion": "Sc 48%, O 40%"}, {"frequency_cm-1": 277, "symmetry": "Ag", "area_percent_of_strongest": 9, "kinetic_energy_and_motion": "O 56%, Sc 31%"}, {"frequency_cm-1": 285, "symmetry": "Bg", "area_percent_of_strongest": 11, "kinetic_energy_and_motion": "O 54%, Sc 38%"}, {"frequency_cm-1": 287, "symmetry": "Ag", "area_percent_of_strongest": 2, "kinetic_energy_and_motion": "O 59%, Sc 39%"}, {"frequency_cm-1": 294, "symmetry": "Bg", "area_percent_of_strongest": 18, "kinetic_energy_and_motion": "Sc 52%, O 42%"}, {"frequency_cm-1": 310, "symmetry": "Ag", "area_percent_of_strongest": 12, "kinetic_energy_and_motion": "O 70%, Sc 27%"}, {"frequency_cm-1": 316, "symmetry": "Bg", "area_percent_of_strongest": 4, "kinetic_energy_and_motion": "O 63%, Sc 27%; stretches Sc–O"}, {"frequency_cm-1": 323, "symmetry": "Ag", "area_percent_of_strongest": 9, "kinetic_energy_and_motion": "O 56%, Sc 31%"}, {"frequency_cm-1": 325, "symmetry": "Bg", "area_percent_of_strongest": 8, "kinetic_energy_and_motion": "O 62%, Sc 29%"}, {"frequency_cm-1": 339, "symmetry": "Bg", "area_percent_of_strongest": 1, "kinetic_energy_and_motion": "O 70%, Sc 25%"}, {"frequency_cm-1": 348, "symmetry": "Bg", "area_percent_of_strongest": 10, "kinetic_energy_and_motion": "O 57%, Sc 33%"}, {"frequency_cm-1": 355, "symmetry": "Ag", "area_percent_of_strongest": 67, "kinetic_energy_and_motion": "O 72%, Sc 24%"}, {"frequency_cm-1": 360, "symmetry": "Bg", "area_percent_of_strongest": 6, "kinetic_energy_and_motion": "O 56%, Sc 35%; stretches Sc–O"}, {"frequency_cm-1": 362, "symmetry": "Ag", "area_percent_of_strongest": 38, "kinetic_energy_and_motion": "Sc 50%, O 45%; stretches Sc–O"}, {"frequency_cm-1": 375, "symmetry": "Ag", "area_percent_of_strongest": 6, "kinetic_energy_and_motion": "O 79%; stretches Sc–O"}, {"frequency_cm-1": 375, "symmetry": "Bg", "area_percent_of_strongest": 23, "kinetic_energy_and_motion": "Sc 51%, O 42%"}, {"frequency_cm-1": 380, "symmetry": "Ag", "area_percent_of_strongest": 79, "kinetic_energy_and_motion": "O 67%, Sc 24%; stretches Sc–O"}, {"frequency_cm-1": 388, "symmetry": "Bg", "area_percent_of_strongest": 6, "kinetic_energy_and_motion": "O 59%, Sc 32%; stretches Sc–O"}, {"frequency_cm-1": 391, "symmetry": "Ag", "area_percent_of_strongest": 10, "kinetic_energy_and_motion": "Sc 51%, O 45%; stretches Sc–O"}, {"frequency_cm-1": 397, "symmetry": "Bg", "area_percent_of_strongest": 6, "kinetic_energy_and_motion": "O 57%, Sc 28%, Ge 15%; stretches Sc–O"}, {"frequency_cm-1": 408, "symmetry": "Ag", "area_percent_of_strongest": 6, "kinetic_energy_and_motion": "O 89%; stretches Sc–O"}, {"frequency_cm-1": 416, "symmetry": "Ag", "area_percent_of_strongest": 20, "kinetic_energy_and_motion": "Sc 58%, O 41%; stretches Sc–O"}, {"frequency_cm-1": 424, "symmetry": "Bg", "area_percent_of_strongest": 34, "kinetic_energy_and_motion": "O 84%; stretches Sc–O"}, {"frequency_cm-1": 424, "symmetry": "Ag", "area_percent_of_strongest": 33, "kinetic_energy_and_motion": "O 64%, Sc 32%; stretches Sc–O"}, {"frequency_cm-1": 425, "symmetry": "Bg", "area_percent_of_strongest": 25, "kinetic_energy_and_motion": "O 84%; stretches Sc–O"}, {"frequency_cm-1": 436, "symmetry": "Bg", "area_percent_of_strongest": 10, "kinetic_energy_and_motion": "O 84%; bends GeO₄ groups"}, {"frequency_cm-1": 443, "symmetry": "Ag", "area_percent_of_strongest": 17, "kinetic_energy_and_motion": "O 84%"}, {"frequency_cm-1": 452, "symmetry": "Ag", "area_percent_of_strongest": 29, "kinetic_energy_and_motion": "O 87%; bends GeO₄ groups"}, {"frequency_cm-1": 455, "symmetry": "Bg", "area_percent_of_strongest": 24, "kinetic_energy_and_motion": "O 82%; stretches Sc–O"}, {"frequency_cm-1": 457, "symmetry": "Ag", "area_percent_of_strongest": 10, "kinetic_energy_and_motion": "O 76%, Sc 18%; bends GeO₄ groups"}, {"frequency_cm-1": 467, "symmetry": "Bg", "area_percent_of_strongest": 25, "kinetic_energy_and_motion": "O 74%, Sc 21%; stretches Sc–O"}, {"frequency_cm-1": 489, "symmetry": "Bg", "area_percent_of_strongest": "<1", "kinetic_energy_and_motion": "O 88%; stretches Sc–O"}, {"frequency_cm-1": 490, "symmetry": "Ag", "area_percent_of_strongest": 2, "kinetic_energy_and_motion": "O 68%, Sc 28%; stretches Sc–O"}, {"frequency_cm-1": 535, "symmetry": "Ag", "area_percent_of_strongest": 13, "kinetic_energy_and_motion": "O 81%; bends GeO₄ groups"}, {"frequency_cm-1": 548, "symmetry": "Bg", "area_percent_of_strongest": 2, "kinetic_energy_and_motion": "O 79%, Sc 16%; stretches Sc–O"}, {"frequency_cm-1": 569, "symmetry": "Bg", "area_percent_of_strongest": 11, "kinetic_energy_and_motion": "O 84%; stretches Sc–O"}, {"frequency_cm-1": 634, "symmetry": "Ag", "area_percent_of_strongest": 11, "kinetic_energy_and_motion": "O 92%; stretches Sc–O"}, {"frequency_cm-1": 636, "symmetry": "Bg", "area_percent_of_strongest": 33, "kinetic_energy_and_motion": "O 94%; stretches Sc–O"}, {"frequency_cm-1": 669, "symmetry": "Ag", "area_percent_of_strongest": 34, "kinetic_energy_and_motion": "O 88%; stretches Ge–O antisymmetrically"}, {"frequency_cm-1": 696, "symmetry": "Bg", "area_percent_of_strongest": 3, "kinetic_energy_and_motion": "O 86%; stretches Ge–O antisymmetrically"}, {"frequency_cm-1": 742, "symmetry": "Ag", "area_percent_of_strongest": 92, "kinetic_energy_and_motion": "O 89%; stretches Ge–O antisymmetrically"}, {"frequency_cm-1": 752, "symmetry": "Bg", "area_percent_of_strongest": 22, "kinetic_energy_and_motion": "O 88%; stretches Ge–O antisymmetrically"}, {"frequency_cm-1": 775, "symmetry": "Bg", "area_percent_of_strongest": 3, "kinetic_energy_and_motion": "O 88%; stretches Ge–O antisymmetrically"}, {"frequency_cm-1": 780, "symmetry": "Ag", "area_percent_of_strongest": 3, "kinetic_energy_and_motion": "O 86%; stretches Ge–O antisymmetrically"}, {"frequency_cm-1": 788, "symmetry": "Ag", "area_percent_of_strongest": 25, "kinetic_energy_and_motion": "O 89%; stretches Ge–O antisymmetrically"}, {"frequency_cm-1": 798, "symmetry": "Bg", "area_percent_of_strongest": 5, "kinetic_energy_and_motion": "O 89%; stretches Ge–O"}, {"frequency_cm-1": 806, "symmetry": "Bg", "area_percent_of_strongest": 3, "kinetic_energy_and_motion": "O 87%; stretches Ge–O antisymmetrically"}, {"frequency_cm-1": 816, "symmetry": "Ag", "area_percent_of_strongest": 18, "kinetic_energy_and_motion": "O 96%; stretches Ge–O"}, {"frequency_cm-1": 836, "symmetry": "Ag", "area_percent_of_strongest": 100, "kinetic_energy_and_motion": "O 97%; stretches Ge–O"}, {"frequency_cm-1": 848, "symmetry": "Bg", "area_percent_of_strongest": 3, "kinetic_energy_and_motion": "O 92%; stretches Ge–O"}], "optical_modes_by_where_symmetry_allows_them": {"Raman": "35Ag + 37Bg", "infrared": "34Au + 35Bu"}, "mean_electronic_permittivity": 3.67}, "structure": {"cell": {"a": 10.918, "b": 10.491, "c": 10.655, "beta": 93.48}, "sites": [["Sc", "8f", 0.0113, 0.1405, 0.4299], ["Sc", "8f", 0.1548, 0.3512, 0.9382], ["Sc", "8f", 0.1767, 0.3152, 0.2454], ["Ge", "4e", 0, 0.8564, 0.25], ["Ge", "8f", 0.1674, 0.3938, 0.544], ["O", "4e", 0, 0.237, 0.25], ["O", "8f", 0.0128, 0.0482, 0.6149], ["O", "8f", 0.0319, 0.3065, 0.5466], ["O", "8f", 0.1366, 0.2305, 0.7805], ["O", "8f", 0.1537, 0.4557, 0.1135], ["O", "8f", 0.1663, 0.2026, 0.075], ["O", "8f", 0.1761, 0.4536, 0.3881], ["O", "8f", 0.1971, 0.1775, 0.3962]], "relaxed_in": "r²SCAN", "starting_structure": "a calculated one from the Materials Project"}, "ground_state": {"method": "r²SCAN", "program": "dft", "energy_above_hull_meV_per_atom": 0, "magnetic_order": "none"}, "notes_on_the_results": {"notes": ["The line at 742 cm⁻¹ is 92% as strong as the strongest, so a small error could make them change places.", "In the vibration at 836 cm⁻¹, with the largest move of an atom taken as 0.1 Å, the first-order changes of length include +0.01 to +0.11 Å for Ge–O (1.74 to 1.78 Å long, and changing most at 1.75) and −0.10 to +0.01 Å for Sc–O (2.04 to 2.20 Å long, and changing most at 2.04).", "For the three strongest lines, the sites with at least 15% of the kinetic energy are: O5 (58%) and O8 (17%) in the Ag line at 836 cm⁻¹; O4 (34%) and O8 (22%) in the Ag line at 742 cm⁻¹; O8 (31%) in the Ag line at 380 cm⁻¹. An element's sites are numbered in the structure's order.", "A separate calculation of its harmonic spectrum, by frozen waves, found no imaginary mode at its own wavevectors.", "The remaining notes are on the crystal's structure and ground state.", "Learned potentials relaxed some other structures of this formula and put them higher, and DFT didn't calculate them, so one may still be lower."]}, "run_times": {"this_property": ["r²SCAN DFPT Γ-point phonons, permittivity and Born charges with their ground state (48 atoms, 18 k-points, further k-points of its own for the field's response): 1.9 min on 16 vCPUs (AMD EPYC).", "r²SCAN DFPT Raman tensors and χ⁽²⁾ with their ground state (48 atoms, 2×2×2 k-mesh, 18-point k-mesh for the density and further k-points of its own for the field's response): 3.6 min on 16 vCPUs (AMD EPYC).", "Together these used 88 vCPU-minutes."]}}